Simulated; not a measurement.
{"formula": "CdSe", "space_group": "P6_3mc", "property": "a dopant's or impurity's charge states, levels and formation energy", "of": {"defect": "Ag on Cd's site"}, "series": ["Guests on Cd's site in CdSe (P6_3mc)", "Ag on Cd's site in different crystals"], "results": {"r²SCAN+rVV10": {"method": {"name": "r²SCAN+rVV10 supercell at one k-point, searched from several starting structures in PBEsol, corrected for its size, and set against HSE06's band edges, with the energies of the states that are stable or nearly so from a larger supercell of 96 atoms at four k-points", "program": "VASP 6.6.1 for the supercells and the alignment of the band edges, and our DFT code for the host's permittivities, gap in HSE06 and competing phases, with our own scripts for the search, the relaxations and the size correction", "known_error": "As it's run here, against 33 measured levels of 4d and 5d metals on a site (21 in Si or Ge), this method was 0.18 eV off on average, or 14% of the gap (35% at worst), and mostly too high, where guessing mid-gap is 26% off. Any that it didn't find in the gap (5) count as at its edge. That passed our mark. As it's run here, 23 levels of single acceptors were 0.20 eV from measured ones on average, or 48% of their mean depth, and mostly too deep. It gave no value for 1 more, which may be the harder ones. The tests of the method as it's run here weren't blind: the calculation, and our rules for which values count, were refined after results on those cases had been seen, though nothing was fitted to them. With earlier builds and no larger supercell, a blind test missed our pass mark on 15 acceptors, whose depths were 0.20 eV from measured ones on average (75% of the mean depth), and mostly too large. Localised holes have come out as much as 0.8 eV too deep, which for Zn in Ga₂O₃ was 108% of the measured depth. Formation energies were checked only for 8 interstitial 3d metals in Si, and were 0.43 eV (16%) from measured ones on average, and mostly too low.", "formation_energies": "They are VASP's, all raised by 0.04 eV, which is our DFT code's difference from it on single points at a charge of −1, each with its own elements. That is because VASP's PAW files here are lighter."}, "values": {"host_band_gap_in_HSE06_eV": 1.58, "stable_charges": [0, -1], "further_charges_may_be_stable": true, "transition_levels": [{"charges": "0/-1", "rests_on": "the carrier's orbital in the distorted cell without it, which avoids self-interaction", "above_valence_band_eV": 0.65, "below_conduction_band_eV": 0.94, "kind": "hole localised at the defect"}], "formation_energy_with_fermi_level_at_valence_band_top_eV": {"0": 0.85, "-1": 1.5}, "formation_energy_with_fermi_level_in_mid_gap_eV": 0.71, "growth_for_these_energies": {"favours_the_defect": "most", "chemical_potentials_from_elements_at_0_K_eV": {"Ag": -0.16, "Cd": -1.4}, "in_equilibrium_with": ["solid AgSe₂ (structure by analogy)", "solid Ag₂Se from the Materials Project"]}, "unpaired_electrons": {"0": 1, "-1": 0}}, "bader_charges": {"method": "Bader's partition of r²SCAN+rVV10's density in our DFT code, on VASP's structures and spins, in units of e. They are usually much smaller than formal charges.", "by_the_cell's_charge": {"−1": {"guest": 0.31, "atom_that_it_replaces": 0.82, "nearest_neighbours": [{"element": "Se", "count": 4, "mean_charge": -0.79, "in_the_perfect_crystal": -0.82}]}}}, "second_code": {"method": "Our DFT code repeated the stable states in r²SCAN+rVV10 as single points on VASP's structures and spins, with its own PAW files and its own energies of the elements. It then searched each for a lower electronic state, with the spin free and the atoms held. The structures, the band edges, any change in a larger supercell and any hydrogen-like estimate are taken from the first calculation, so those aren't checked. For a localised carrier only the closed shell at its structure was repeated, since its energy is taken from that.", "levels_above_valence_band": {"(0/−1)": {"VASP_eV": 0.65, "dft_eV": 0.64, "difference_as_percent_of_the_gap": -0.4}}, "formation_energy_from_the_elements_in_mid_gap": {"VASP_eV": 1.91, "dft_eV": 1.95, "difference_as_percent": 2.0}, "search_by_charge": {"−1": "It found no state more than 0.05 eV lower."}}}, "HSE06": {"method": {"name": "HSE06 supercell at one k-point, with the atoms relaxed from where r²SCAN+rVV10 left them after a search in PBEsol, and corrected for its size, with r²SCAN+rVV10's changes of energy in a larger supercell of 96 atoms at four k-points", "program": "Our DFT code, after the semilocal runs in VASP 6.6.1, with our own scripts for the search, the relaxations and the size correction", "known_error": "As it's run here, against 33 measured levels of 4d and 5d metals on a site (21 in Si or Ge), this method was 0.12 eV off on average, or 10% of the gap (32% at worst), and mostly too high, where guessing mid-gap is 26% off. Any that it didn't find in the gap (6) count as at its edge. That passed our mark. As it's run here, 22 levels of single acceptors were 0.12 eV from measured ones on average, or 29% of their mean depth. It gave no value for 2 more, which may be the harder ones. The tests of the method as it's run here weren't blind: the calculation, and our rules for which values count, were refined after results on those cases had been seen, though nothing was fitted to them. It usually binds a localised hole less deeply than the study in r²SCAN does."}, "values": {"host_band_gap_eV": 1.58, "stable_charges": [0, -1], "further_charges_may_be_stable": true, "transition_levels": [{"charges": "0/-1", "above_valence_band_eV": 0.39, "below_conduction_band_eV": 1.2}], "capture_of_a_carrier": {"charge_before": 0, "captures": "electron", "zero_phonon_line_eV": 1.2, "relaxation_energy_eV": 0.16, "mean_phonon_energy_meV": null, "huang_rhys_factor": null, "classical_barrier_to_nonradiative_capture_eV": null, "emission_peak_if_radiative_eV": 1.04}}}, "DD-RSH-CAM": {"method": {"name": "DD-RSH-CAM supercell at one k-point, with the atoms relaxed from where r²SCAN+rVV10 left them after a search in PBEsol, and corrected for its size, with r²SCAN+rVV10's changes of energy in a larger supercell of 96 atoms at four k-points", "program": "Our DFT code, after the semilocal runs in VASP 6.6.1, with our own scripts for the search, the relaxations and the size correction", "known_error": "As it's run here, against 31 measured levels of 4d and 5d metals on a site (21 in Si or Ge), this method was 0.17 eV off on average, or 13% of the gap (32% at worst), and mostly too high, where guessing mid-gap is 25% off. Any that it didn't find in the gap (6) count as at its edge. That passed our mark. It gave no value for 2 more. As it's run here, 20 levels of single acceptors were 0.53 eV from measured ones on average, or 122% of their mean depth, and mostly too deep. We count that as a miss. It gave no value for 4 more, which may be the harder ones. The tests of the method as it's run here weren't blind: the calculation, and our rules for which values count, were refined after results on those cases had been seen, though nothing was fitted to them. Localised holes have come out over 1 eV too deep, which for Li in MgO is over 150% of the measured depth."}, "values": {"stable_charges": null, "transition_levels": null}}}, "formation_energy_from_the_elements_in_mid_gap": {"about": "The guest comes from its element at 0 K, and any atom that it replaces returns to its own, so no compound limits their chemical potentials. The Fermi level is in the middle of HSE06's gap, and each method has its own lowest charge there. The elements have r²SCAN's structures and magnetic orders in each method, but for weak moments and moves worth under 0.05 eV, and any change that r²SCAN found in a larger supercell is added in each. Unless it's noted otherwise, the r²SCAN and rev-vdW-DF2 values are VASP's, shifted by our DFT code's difference from it on single points in r²SCAN. The HSE06 value comes from the same code and supercells as its levels, with no dispersion forces. The rev-vdW-DF2 value comes from single points in VASP on r²SCAN's structures and spins, at each charge within 0.5 eV of the lowest in r²SCAN. HSE06's and rev-vdW-DF2's formation energies haven't been checked against measurements.", "r²SCAN+rVV10": {"program": "VASP, shifted towards our DFT code", "charge": -1, "energy_eV": 1.95}, "HSE06": {"program": "our DFT code", "charge": -1, "energy_eV": 1.81, "by_charge_with_fermi_level_at_valence_band_top_eV": {"0": 2.21, "−1": 2.6}}, "rev-vdW-DF2": {"program": "VASP, shifted towards our DFT code", "charge": -1, "energy_eV": 1.74}, "agreement": {"on_the_sign": "they agree", "spread_as_percent_of_the_mean_size": 11}}, "explaining_quantities": {"about": "These are for the first supercell, and the charges that came out stable, except those whose energy is only an estimate. Each functional relaxes from the last one's structure, and stops once it's predicted to gain under 8 meV more (16 in r²SCAN, after its first step), so distances may be a few hundredths of an Å off its own minimum, or still the last one's. One k-point can split bonds that should be equal, by as much as 6% for a soft centre in a narrow gap, and so a splitting of that size doesn't show a real distortion. A guest's move off its site may be false too. Orbitals are Kohn–Sham ones at the supercell's one k-point, which misses the band edges, and count from that functional's own valence-band top with no correction for the cell's charge, so they aren't transition levels. The nearest atoms needn't all be bonded.", "host_band_edges_on_r²SCAN+rVV10's_structure_with_the_mean_potentials_aligned": {"r²SCAN+rVV10": {"valence_band_top_eV": 0.0, "conduction_band_bottom_eV": 1.07}, "HSE06": {"valence_band_top_eV": -0.29, "conduction_band_bottom_eV": 1.3}}, "host_static_permittivity_in_r²SCAN_principal_values": [9.4, 9.4, 9.9], "r²SCAN+rVV10": {"moments_and_shares": "within VASP's atomic spheres", "nearest_atoms_of_the_replaced_atom_Å": {"Se": [2.64, 2.64, 2.64, 2.65]}, "by_charge": {"0": {"nearest_atoms_Å": {"Se": [2.59, 2.59, 2.59, 2.6]}, "guest_off_its_site_Å": 0.02, "largest_move_of_a_host_atom_Å": 0.09, "percent_of_the_trapped_carrier_on_the_guest": 30}, "-1": {"no_atom_moved_in_this_functional": true, "nearest_atoms_Å": {"Se": [2.6, 2.6, 2.61, 2.61]}, "guest_off_its_site_Å": 0.02, "largest_move_of_a_host_atom_Å": 0.05, "the_cell's_moment_μB": 0, "highest_filled_orbital": {"percent_on_the_guest": 26}, "lowest_empty_orbital": {"eV": 2.23, "percent_on_the_guest": 2}}}}, "HSE06": {"moments_and_shares": "Hirshfeld's and Voronoi's, in our DFT code", "nearest_atoms_of_the_replaced_atom_Å": {"Se": [2.64, 2.64, 2.64, 2.65]}, "by_charge": {"0": {"nearest_atoms_Å": {"Se": [2.61, 2.61, 2.62, 2.63]}, "guest_off_its_site_Å": 0.02, "largest_move_of_a_host_atom_Å": 0.08, "the_cell's_moment_μB": 1, "moment_on_the_guest_μB": 0.16, "highest_filled_orbital": {"eV": -0.06, "percent_on_the_guest": 8}, "lowest_empty_orbital": {"eV": 0.38, "percent_on_the_guest": 16}}, "-1": {"nearest_atoms_Å": {"Se": [2.64, 2.64, 2.64, 2.65]}, "guest_off_its_site_Å": 0.02, "largest_move_of_a_host_atom_Å": 0.05, "the_cell's_moment_μB": 0, "highest_filled_orbital": {"eV": 0.1, "percent_on_the_guest": 13}, "lowest_empty_orbital": {"eV": 2.75, "percent_on_the_guest": 1}}}}, "DD-RSH-CAM": {"moments_and_shares": "Hirshfeld's and Voronoi's, in our DFT code", "nearest_atoms_of_the_replaced_atom_Å": {"Se": [2.64, 2.64, 2.64, 2.65]}, "by_charge": {"+1": {"is_settled": false, "nearest_atoms_Å": {"Se": [2.61, 2.61, 2.61, 2.62]}, "guest_off_its_site_Å": 0.01, "largest_move_of_a_host_atom_Å": 0.05, "the_cell's_moment_μB": 2, "moment_on_the_guest_μB": 0.2, "highest_filled_orbital": {"eV": -0.22, "percent_on_the_guest": 2}, "lowest_empty_orbital": {"eV": 0.56, "percent_on_the_guest": 10}}, "0": {"is_settled": false, "nearest_atoms_Å": {"Se": [2.62, 2.62, 2.62, 2.63]}, "guest_off_its_site_Å": 0.02, "largest_move_of_a_host_atom_Å": 0.08, "the_cell's_moment_μB": 1, "moment_on_the_guest_μB": 0.14, "highest_filled_orbital": {"eV": -0.07, "percent_on_the_guest": 6}, "lowest_empty_orbital": {"eV": 0.74, "percent_on_the_guest": 14}}, "-1": {"is_settled": false, "nearest_atoms_Å": {"Se": [2.65, 2.65, 2.65, 2.65]}, "guest_off_its_site_Å": 0.02, "largest_move_of_a_host_atom_Å": 0.05, "the_cell's_moment_μB": 0, "highest_filled_orbital": {"eV": 0.07, "percent_on_the_guest": 9}, "lowest_empty_orbital": {"eV": 3.29, "percent_on_the_guest": 1}}}}}, "structure": {"host": {"relaxed_in": "r²SCAN+rVV10", "relaxed_by": "our DFT code", "cell": {"a": 4.316, "c": 7.043}, "sites": [["Cd", "2b", "1/3", "2/3", 0], ["Se", "2b", "1/3", "2/3", 0.3757]], "starting_structure": "a measured one from the Crystallography Open Database"}, "defect_in_r²SCAN+rVV10": {"supercell_vectors_Å": [[8.633, 0.0, -7.043], [-4.316, 7.476, -7.043], [4.316, 7.476, 7.043]], "the_16_nearest_atoms_from_the_guest_by_charge_Å": {"0": [["Se", -2.09, -1.23, -0.91], ["Se", 2.06, -1.27, -0.9], ["Se", -0.05, 2.44, -0.89], ["Se", -0.02, -0.01, 2.6], ["Cd", 4.23, -0.03, -0.02], ["Cd", 2.1, 3.7, -0.02], ["Cd", -4.27, 0.0, -0.01], ["Cd", -0.02, 2.45, 3.51], ["Cd", 2.11, -1.25, 3.51], ["Cd", -2.12, -3.73, 0.0], ["Cd", -2.14, -1.24, 3.53], ["Cd", -0.01, 2.5, -3.52], ["Cd", -2.16, 3.74, -0.02], ["Cd", 2.16, -1.27, -3.53], ["Cd", 2.15, -3.75, -0.03], ["Cd", -2.12, -1.24, -3.57]], "-1": [["Se", 2.12, -1.23, -0.88], ["Se", -0.01, 2.45, -0.89], ["Se", 0.0, 0.0, 2.61], ["Se", -2.13, -1.24, -0.88], ["Cd", 2.1, 3.72, -0.03], ["Cd", -2.13, -1.22, 3.5], ["Cd", 4.28, -0.04, -0.03], ["Cd", -2.13, 3.71, -0.03], ["Cd", 0.01, 2.45, 3.52], ["Cd", 2.12, -1.24, 3.51], ["Cd", 2.16, -3.7, -0.04], ["Cd", -2.17, -3.7, -0.03], ["Cd", -4.29, -0.05, -0.04], ["Cd", -2.16, -1.26, -3.49], ["Cd", 2.16, -1.25, -3.49], ["Cd", -0.01, 2.5, -3.5]]}}}, "notes": {"on all the methods": ["Charges from +3 to −3 were calculated, in a supercell of 48 atoms whose images lie 11.1 Å apart. There, at one mean-value k-point, away from Γ, VASP relaxed 40 defect structures with PBEsol, and then, with r²SCAN+rVV10, the best at each charge that the defect held. A relaxation stops, often at its first step in the second functional, once it is predicted to gain under 4 meV more in the first or 8 meV in the second (16 after its first step), and that gain is counted. One that runs out of steps may have up to 50 meV left. The size correction (after Kumagai and Oba) uses a static permittivity of 9.4 to 10.0 by axis. Of the structures in PBEsol, 12 began from random distortions, at charges of +1, 0 and −1. Where PBEsol left other forms near the best there, the lowest few were relaxed in r²SCAN+rVV10 too. That stage found no clearly lower state that is counted.", "Every value leaves out spin–orbit coupling, which in r²SCAN+rVV10 narrows the host's gap by 0.12 eV (11%).", "The host was relaxed with its symmetry kept. On a coarser k-mesh that both codes took, VASP's gap with the supercell's PAW files differs from our DFT code's in HSE06 by −0.005 eV (−0.3%), and in DD-RSH-CAM by +0.011 eV (+0.5%).", "DD-RSH-CAM's share of exact exchange comes from the electronic permittivity in r²SCAN, and wasn't made self-consistent. Fitted to the screening in the random-phase approximation on r²SCAN's bands, its inverse range is 1.19 Å⁻¹.", "The search can still miss a lower structure. In 91 settled defects of a random sample, twelve further random starting structures at each charge that they held lowered the least energy at some Fermi level by over 0.1 eV in 11, in r²SCAN's first supercell. The median of those falls was 0.4 eV (17% of the gap), and the largest 1.9 eV. Counting unstable charges too, 27 of 424 states fell by over 0.1 eV. This record's values include no such further random structures.", "To scale any error here, 0.1 eV is 6.3% of this crystal's gap in HSE06. The tests and other runs of ours that the methods' notes cite mostly used earlier builds of the programs."], "on r²SCAN+rVV10": ["Aligned by the mean electrostatic potential, HSE06's valence-band top lies 0.29 eV below r²SCAN+rVV10's, and its conduction-band bottom 0.22 eV above r²SCAN+rVV10's, whose gap is 1.07 eV with the supercell's settings. Unless it is said below, a deep level stays put while those edges move, so its depth changes by that edge's shift.", "With r²SCAN+rVV10, VASP also relaxed the states that are stable or nearly so in a larger supercell, of 96 atoms whose images lie 14.1 Å apart, and corrected them likewise. That changed their energies by −0.02 eV at 0 with the hole trapped and 0.00 eV at −1. In that cell they and the perfect crystal were last relaxed with four k-points in place of one, which by itself changed their energies by up to 0.01 eV, except that a state with a trapped or a widely spread carrier kept one, and takes that change from a state without it. The results include those changes, while the structures and the relaxation that follows a capture are the first cell's. Any other charge takes the change of the nearest one that was repeated without a trapped carrier. Counting from the valence-band top, the first cell alone gave (0/−1) at 0.62 eV.", "At the level (0/−1) the hole is localised on and around one Ag (one with 4 Se neighbours). Its energy is taken from the orbital that it empties, in the distorted cell with that orbital filled, since r²SCAN would spread it out, and moves with the valence-band top from r²SCAN to HSE06. It isn't known whether the defect can turn positive, since no starting structure put a second hole into the first one's distortion.", "At a charge of −1, it has 4 Se at 2.61 Å, where Cd had 4 Se at 2.64 Å. At a charge of 0 the defect has the localised hole. 30% of its orbital is on one Ag, with 30% in all on two Se nearby. The Ag's 4 bonds to Se, of 2.61 Å, shorten by 0.01 Å.", "The following capture's numbers are only for information, and aren't settled, since the carrier is loosely trapped, and in an earlier test in GaN such a one's emission came out 0.8 eV too low, or 23% of its gap. At a charge of 0 the defect can capture an electron from the conduction-band bottom, which frees 0.94 eV. The atoms then move, by 2.3 amu^½ Å in mass-weighted distance, and give 0.15 eV to phonons, so the emission peaks at 0.79 eV. Of that relaxation, 0.08 eV is the correction for the cell's size, mostly for the ions' polarisation beyond it. The motion and its forces are only those within the cell. They relax too little within the cell for the phonons' energy to be told from noise, but by a classical estimate the band is 0.21 eV wide at half its height at 300 K. As it came, that energy is 20 meV, for a Huang–Rhys factor of 7.7, which is only for information. The two states' parabolas cross 1.0 eV up, which is the classical barrier to capture without light. Any error in HSE06's gap passes into these energies.", "Where Ag has a partly filled d or f shell, its levels are less sure, since r²SCAN misplaces such a shell.", "With the Fermi level less than 0.09 eV below the conduction-band bottom its energy is below zero, so it would form until it had pushed the Fermi level back.", "In GaN, two holes that spread as far over their neighbours as this one still came out about 0.2 eV too deep, or 6% of its gap, in the larger supercell.", "The chemical potentials rest on energies at 0 K in r²SCAN+rVV10, by our DFT code, of the elements, the host and any competing phases, each relaxed within its symmetry and searched for lower magnetic states in small cells. Those phases were picked from lists of known and predicted crystals by earlier calculations and learned potentials' estimates, so one may have been missed. Unmeasured cells that seem to be only the host with a little of the guest weren't counted.", "The potentials depend on a compound of which our lists have no measured structure. If it isn't really so stable, the defect would usually cost less.", "Only the nearest neighbours are listed, so longer bonds may be left out."], "on HSE06": ["Our DFT code then relaxed the perfect cell and six of the defect's structures in HSE06, on the same lattice but without dispersion forces. The perfect cell's atoms hardly moved. The valence-band top and the gap of 1.58 eV are HSE06's by our DFT code for the crystal's own cell, whose atoms were relaxed likewise, but on a k-mesh and with its symmetry kept. That hardly changed the gap.", "At each structure's end our DFT code searched for a lower electronic state, with the net spin free. The atoms were held in that search, so it can miss a state that is lower only once they have moved. For the states that count it found none more than 0.03 eV lower.", "With r²SCAN+rVV10, VASP also relaxed the states that are stable or nearly so in a larger supercell, of 96 atoms whose images lie 14.1 Å apart, and corrected them likewise. That changed their energies by −0.02 eV at 0 and 0.00 eV at −1. In that cell they and the perfect crystal were last relaxed with four k-points in place of one, which by itself changed their energies by up to 0.01 eV, except that a state with a trapped or a widely spread carrier kept one, and takes that change from a state without it. HSE06 wasn't run in that cell, and its energies at those charges are given the same changes. Any other charge takes the change of the nearest one that was repeated without a trapped carrier. Where its own hole is spread and not trapped, that state takes the change of the one without it.", "As the Fermi level rises through the gap, the defect's charge goes from 0 to −1. (0/−1) lies 0.39 eV above the valence-band top and 1.20 eV below the conduction-band bottom. No positive state was found to be stable in the gap (but no starting structure put a second hole into the first one's distortion).", "Counting from the valence-band top, the study from r²SCAN+rVV10's energies, in the same gap, has (0/−1) at 0.65 eV. That study's energy at a charge of 0 isn't plain r²SCAN's, whose self-interaction tends to spread a carrier. The trapped hole's energy is taken from its orbital, as calculated in the same structure without that carrier.", "At a charge of −1, it has 4 Se at 2.64 Å, where Cd had 4 Se at 2.64 Å. At a charge of 0, with one unpaired electron and 53% of the atoms' spin on two Se and one Ag, it has 4 Se at 2.61 Å, where Cd had 4 Se at 2.64 Å.", "In HSE06 some of the charge is in a band at a charge of +2, so that state is left out.", "The defect's own relaxation in HSE06 gained 0.03 eV at +1, 0.01 eV at 0 and 0.02 eV at −1. With self-interaction taken out, the study in r²SCAN traps a hole 0.65 eV from the valence-band top, at a charge of 0. Methods can differ by half an eV or more on such a carrier, even on one structure.", "At a charge of 0 the defect can capture an electron from the conduction-band bottom, which frees 1.20 eV. The atoms then move, by 2.3 amu^½ Å in mass-weighted distance, and give 0.16 eV to phonons, so the emission peaks at 1.04 eV. Of that relaxation, 0.08 eV is the correction for the cell's size, mostly for the ions' polarisation beyond it. The motion and its forces are only those within the cell. They relax too little within the cell for the phonons' energy to be told from noise, but by a classical estimate the band is 0.21 eV wide at half its height at 300 K. As it came, that energy is 20 meV, for a Huang–Rhys factor of 8.2, which is only for information. The two states' parabolas cross 1.7 eV up, which is the classical barrier to capture without light. Any error in HSE06's gap passes into these energies. This isn't the light of a transition within Ag's own d or f shells, which wasn't calculated. With so little relaxation the barrier can't be told from noise either. This hybrid's light, as it's calculated here, wasn't checked against measurement. This capture's relaxation rests on one k-point in the first supercell, and has no usable check on more. ", "Where Ag has a partly filled d or f shell, its levels are less sure, since its starting structures and spins come from semilocal functionals, and a hybrid too can misplace such a shell.", "These further numbers aren't settled. A state at a charge of +3 isn't counted, since a carrier is held only weakly or loosely, and a distortion that wasn't calculated might trap it. If it is counted, then by HSE06's own states, at +3, +2, +1, 0 and −1, the uncounted state at a charge of +3 misses being stable by 1.09 eV. The energy of so spread a hole depends on the cell. At its one k-point, the perfect crystal's highest filled level lies 0.19 eV below the valence-band top, and the hole gains up to 0.10 eV by exchange with itself.", "Only the nearest neighbours are listed, so longer bonds may be left out."], "on DD-RSH-CAM": ["Our DFT code then relaxed the perfect cell and seven of the defect's structures in DD-RSH-CAM, on the same lattice but without dispersion forces. The perfect cell's atoms hardly moved. The valence-band top and the gap of 2.10 eV are DD-RSH-CAM's by our DFT code for the crystal's own cell, whose atoms were relaxed likewise, but on a k-mesh and with its symmetry kept. That hardly changed the gap. DD-RSH-CAM's share of exact exchange falls from 100% at short range to 16% at long range, which is the inverse of the crystal's electronic permittivity, and is half way between at 0.4 Å.", "At each structure's end our DFT code searched for a lower electronic state, with the net spin free. The atoms were held in that search, so it can miss a state that is lower only once they have moved. For the states that count it found none more than 0.03 eV lower.", "With r²SCAN+rVV10, VASP also relaxed the states that are stable or nearly so in a larger supercell, of 96 atoms whose images lie 14.1 Å apart, and corrected them likewise. That changed their energies by −0.02 eV at 0 and 0.00 eV at −1. In that cell they and the perfect crystal were last relaxed with four k-points in place of one, which by itself changed their energies by up to 0.01 eV, except that a state with a trapped or a widely spread carrier kept one, and takes that change from a state without it. DD-RSH-CAM wasn't run in that cell, and its energies at those charges are given the same changes. Any other charge takes the change of the nearest one that was repeated without a trapped carrier. Where its own hole is spread and not trapped, that state takes the change of the one without it.", "Its levels in DD-RSH-CAM aren't settled, since at a charge of +1 a carrier has a wide orbital, which in so small a cell gains up to 0.3 eV too much by exchange with itself.", "Counting from the valence-band top, the study from r²SCAN+rVV10's energies, in HSE06's gap of 1.6 eV, has (0/−1) at 0.65 eV. That puts (0/−1) 0.94 eV below HSE06's conduction-band bottom. That study's energy at a charge of 0 isn't plain r²SCAN's, whose self-interaction tends to spread a carrier. The trapped hole's energy is taken from its orbital, as calculated in the same structure without that carrier.", "These further numbers aren't settled. A state at a charge of +2 isn't counted, since a carrier is held only weakly or loosely, and a distortion that wasn't calculated might trap it. If it is counted, then by DD-RSH-CAM's own states, at +3, +2, +1, 0 and −1, (+1/0) lies 0.09 eV above the valence-band top, (0/−1) lies 0.55 eV above the valence-band top and the uncounted state at a charge of +2 misses being stable by 0.33 eV. The energy of so spread a hole depends on the cell. At its one k-point, the perfect crystal's highest filled level lies 0.20 eV below the valence-band top, and the hole gains up to 0.26 eV by exchange with itself."]}, "run_times": ["HSE06 single point, with a search for lower states, in our DFT code, 2 runs (48 atoms): 91 to 807 s each on 8 vCPUs (AMD EPYC, Intel Xeon).", "HSE06 relaxation, with a search for lower states, in our DFT code, 7 runs (48 atoms): 126 to 2,020 s each on 8 vCPUs (AMD EPYC, Intel Xeon).", "HSE06 band edges of the host in our DFT code (4 atoms): 13 s on 16 vCPUs (Intel Xeon).", "HSE06 relaxation of the host's own cell in our DFT code (4 atoms): 55 s on 8 vCPUs (Intel Xeon).", "DD-RSH-CAM single point, with a search for lower states, in our DFT code (48 atoms): 430 s on 8 vCPUs (Intel Xeon).", "DD-RSH-CAM relaxation, with a search for lower states, in our DFT code, 8 runs (48 atoms): 306 to 3,003 s each on 8 vCPUs (AMD EPYC, Intel Xeon).", "DD-RSH-CAM band edges of the host in our DFT code (4 atoms): 105 s on 16 vCPUs (Intel Xeon).", "DD-RSH-CAM relaxation of the host's own cell in our DFT code (4 atoms): 51 s on 8 vCPUs (Intel Xeon).", "HSE06 single point of a reference in our DFT code, 2 runs (1 to 2 atoms): 9 to 24 s each on 8 vCPUs (AMD EPYC).", "r²SCAN+rVV10 single point, with a search for lower states, in our DFT code, 3 runs (48 atoms): 43 to 54 s each on 8 vCPUs (AMD EPYC).", "r²SCAN+rVV10 single point of a reference in our DFT code, 2 runs (1 to 2 atoms): 4 s each on 8 vCPUs (AMD EPYC)."]}